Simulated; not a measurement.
{"series": "Loss of nPr from M(nPr)Cl2 as a radical, in the gas", "what_changes": "the central atom, M", "about": "These values are gathered from the members' own records, and the series may have further members that aren't given here. A pair of members is compared in the methods that have both. The methods disagree on it if two put it in opposite orders, each by more than any stated margin, and it's otherwise too close to tell if one is within that margin. Signs are counted likewise. A percentage is null where the mean size is within the margin. Agreement between methods doesn't show that they're right.", "quantities": [{"quantity": "the reaction's enthalpy at 298 K, in kJ/mol", "methods_and_checks": [{"for": ["Sc(nPr)Cl2", "Y(nPr)Cl2"], "about": "Single points, in Gaussian bases, on PBE0-D3(BJ) structures, with shared vibrational and spin–orbit terms. CCSD(T) is in a triple-zeta basis, with MP2's correction to quadruple zeta. A member may never have been made. The check that follows covers only the members that are marked as within it. On 30 measured transition metals' bond enthalpies (nearly all to F, Cl or methyl, and none of them to Zr or Hf), ωB97M-V is off by a mean of 18 kJ/mol (4.8%), and passes the marks that were set beforehand."}, {"for": ["B(nPr)Cl2", "Al(nPr)Cl2", "Ga(nPr)Cl2", "In(nPr)Cl2", "P(nPr)Cl2", "As(nPr)Cl2", "Sb(nPr)Cl2", "Bi(nPr)Cl2"], "about": "Single points, in Gaussian bases, on PBE0-D3(BJ) structures, with shared vibrational and spin–orbit terms. CCSD(T) is in a triple-zeta basis, with MP2's correction to quadruple zeta. A member may never have been made. The check that follows covers only the members that are marked as within it. On 36 measured main-group bond enthalpies (nearly all to H, halogens or alkyls, and none of them to Ga or In), ωB97M-V is off by a mean of 10 kJ/mol (3.1%), and passes the marks that were set beforehand."}], "members": [{"member": "Sc(nPr)Cl2", "ωB97M-V": 279.0, "PBE0-D3(BJ)": 275.9, "r²SCAN-D4": 270.2, "ωB97M(2)": 287.1, "CCSD(T)": 300.0}, {"member": "Y(nPr)Cl2", "ωB97M-V": 285.4, "PBE0-D3(BJ)": 269.9, "r²SCAN-D4": 262.1, "ωB97M(2)": 276.1, "CCSD(T)": 283.3}, {"member": "B(nPr)Cl2", "ωB97M-V": 439.4, "PBE0-D3(BJ)": 417.3, "r²SCAN-D4": 394.3, "ωB97M(2)": 438.3, "CCSD(T)": 428.9}, {"member": "Al(nPr)Cl2", "ωB97M-V": 339.9, "PBE0-D3(BJ)": 316.3, "r²SCAN-D4": 301.6, "ωB97M(2)": 335.8, "CCSD(T)": 331.8}, {"member": "Ga(nPr)Cl2", "ωB97M-V": 301.8, "PBE0-D3(BJ)": 291.0, "r²SCAN-D4": 276.7, "ωB97M(2)": 309.4, "CCSD(T)": 310.6}, {"member": "In(nPr)Cl2", "ωB97M-V": 253.2, "PBE0-D3(BJ)": 239.2, "r²SCAN-D4": 223.7, "ωB97M(2)": 257.1, "CCSD(T)": 254.8}, {"member": "P(nPr)Cl2", "note": "It's within the check.", "ωB97M-V": 291.0, "PBE0-D3(BJ)": 276.6, "r²SCAN-D4": 258.0, "ωB97M(2)": 295.9, "CCSD(T)": 288.2}, {"member": "As(nPr)Cl2", "note": "It's within the check.", "ωB97M-V": 254.6, "PBE0-D3(BJ)": 248.7, "r²SCAN-D4": 231.9, "ωB97M(2)": 265.1, "CCSD(T)": 259.9}, {"member": "Sb(nPr)Cl2", "note": "It's within the check.", "ωB97M-V": 235.9, "PBE0-D3(BJ)": 230.6, "r²SCAN-D4": 214.1, "ωB97M(2)": 245.3, "CCSD(T)": 241.8}, {"member": "Bi(nPr)Cl2", "ωB97M-V": 200.1, "PBE0-D3(BJ)": 197.7, "r²SCAN-D4": 182.3, "ωB97M(2)": 209.9, "CCSD(T)": 208.7}], "agreement": {"margin": 4.0, "all methods": {"on_each_member's_sign": {"agree": 10, "disagree": 0}, "on_each_pair's_order": {"agree": 41, "disagree": 3, "too_close_to_tell": 1}}, "PBE0-D3(BJ) against ωB97M-V": {"on_each_member's_sign": {"agree": 10, "disagree": 0}, "on_each_pair's_order": {"agree": 42, "disagree": 1, "too_close_to_tell": 2}, "mean_difference": -11.7, "mean_absolute_difference_as_percent_of_the_mean_size": 4.1, "mean_absolute_difference_in_changes_between_members_as_percent_of_their_mean_size": 12.5}, "r²SCAN-D4 against ωB97M-V": {"on_each_member's_sign": {"agree": 10, "disagree": 0}, "on_each_pair's_order": {"agree": 41, "disagree": 3, "too_close_to_tell": 1}, "mean_difference": -26.5, "mean_absolute_difference_as_percent_of_the_mean_size": 9.2, "mean_absolute_difference_in_changes_between_members_as_percent_of_their_mean_size": 16.9}, "ωB97M(2) against ωB97M-V": {"on_each_member's_sign": {"agree": 10, "disagree": 0}, "on_each_pair's_order": {"agree": 43, "disagree": 1, "too_close_to_tell": 1}, "mean_difference": 3.97, "mean_absolute_difference_as_percent_of_the_mean_size": 2.4, "mean_absolute_difference_in_changes_between_members_as_percent_of_their_mean_size": 10.6}, "CCSD(T) against ωB97M-V": {"on_each_member's_sign": {"agree": 10, "disagree": 0}, "on_each_pair's_order": {"agree": 42, "disagree": 2, "too_close_to_tell": 1}, "mean_difference": 2.77, "mean_absolute_difference_as_percent_of_the_mean_size": 2.6, "mean_absolute_difference_in_changes_between_members_as_percent_of_their_mean_size": 15.0}}}, {"quantity": "the length of the bond that breaks, in Å", "methods_and_checks": ["Relaxed in PBE0-D3(BJ), in the DFT code. On 33 measured gas-phase bond lengths, PBE0-D3(BJ) is off by a mean of 0.009 Å (0.5%), and passes the marks that were set beforehand."], "members": [{"member": "Sc(nPr)Cl2", "PBE0-D3(BJ)": 2.124}, {"member": "Y(nPr)Cl2", "PBE0-D3(BJ)": 2.287}, {"member": "B(nPr)Cl2", "PBE0-D3(BJ)": 1.555}, {"member": "Al(nPr)Cl2", "PBE0-D3(BJ)": 1.94}, {"member": "Ga(nPr)Cl2", "PBE0-D3(BJ)": 1.945}, {"member": "In(nPr)Cl2", "PBE0-D3(BJ)": 2.147}, {"member": "P(nPr)Cl2", "PBE0-D3(BJ)": 1.833}, {"member": "As(nPr)Cl2", "PBE0-D3(BJ)": 1.96}, {"member": "Sb(nPr)Cl2", "PBE0-D3(BJ)": 2.156}, {"member": "Bi(nPr)Cl2", "PBE0-D3(BJ)": 2.249}]}]}